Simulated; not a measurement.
{"formula": "La2Si3O9", "space_group": "P6_3/m", "property": "surface energy and band edges", "of": {"face": "(1 0 -1 1)", "termination": "SiO, with O at 0.10 Å beneath it as cut"}, "method": {"name": "r²SCAN on a slab, with HSE06 for the band edges that are marked so", "program": "dft", "known_error": "In our tests on ten faces, ionisation energies were on average 0.4 eV off in HSE06 and 0.8 in r²SCAN, and up to 1.1 and 1.7 too low (MgO), and seven faces' affinities 0.3 and 0.4 eV off on average, and up to 0.9 and 1.2; the surface energy is untested."}, "notes": ["The cut parts groups that share a corner in the crystal, and leaves the bridging O on only one of them. Such a face may bond again in a way that wasn't found, and lie much lower.", "The band edges are the crystal's own, and leave out the face's states in the gap.", "The slab is bare and stoichiometric. A learned potential (PET-OMat) chose its cut and starting positions, from which r²SCAN relaxed it, with its middle held. A reconstruction may have been missed.", "The remaining notes are on the crystal's structure and ground state.", "The gap in r²SCAN is typically 20 to 30% too narrow, by our tests."], "caution": "Some of these results are doubtful; see the notes after them.", "structure": {"cell": {"a": 6.786, "c": 10.161}, "sites": [["La", "4f", "1/3", "2/3", 0.0272], ["Si", "6h", 0.2738, 0.0398, 0.25], ["O", "6h", 0.0338, 0.7938, 0.25], ["O", "12i", 0.0419, 0.6362, 0.6175]], "relaxed_in": "r²SCAN", "starting_structure": "a calculated one from the Materials Project", "slab": {"atoms": 112, "thickness_A": 20.3, "surface_cell": {"a": 6.79, "b": 12.22, "gamma": 73.9}}}, "values": {"surface_energy_J_per_m2": 1.12, "ionisation_energy_eV": 6.67, "electron_affinity_eV": 1.76, "ionisation_energy_hse06_eV": 7.46, "electron_affinity_hse06_eV": 1.35, "gap_at_face_eV": 4.25, "filled_surface_states_above_valence_top_eV": 0.65, "tensile_surface_stress_averaged_over_directions_N_per_m": -0.1, "outer_atoms_move_out_from_slab_middle_A": {"Si": -1.23, "O": 0.08}}, "ground_state": {"method": "r²SCAN", "program": "dft", "energy_above_hull_meV_per_atom": 43, "magnetic_order": "none"}, "notes_on_the_results": {"notes": ["Relaxing forms new Si–O bonds of 1.66 Å in place of severed ones.", "It moves Si atoms by up to 2.1 Å, so the values are of a face that has rearranged, and may no longer end as it was cut.", "The cut breaks 7.5 La–O (2.51 Å) and 5.0 Si–O (1.64 to 1.65 Å) bonds per nm², for the two new faces together.", "The remaining notes are on the crystal's structure and ground state.", "Learned potentials relaxed some other structures of this formula and put them higher, and DFT didn't calculate them, so one may still be lower."]}, "run_times": {"this_property": ["The learned potential PET-OMat, first guess at the structure, which DFT may not use (28 atoms): 8 s on 4 vCPUs (Intel Xeon).", "The learned potential PET-OMat, screening and relaxations of candidate slabs, 4 runs: from 2.0 min (at most 128 atoms, 1 face) to 11 min (at most 200 atoms, 3 faces) on 16 vCPUs (AMD EPYC), summing to 27 min.", "r²SCAN relaxation in a fixed cell (56 atoms, 6 k-points, cell with vacuum, 7 steps): 61 s on 4 vCPUs (AMD EPYC 9R45).", "r²SCAN relaxation in a fixed cell, 5 runs (cell with vacuum): from 22 s (56 atoms, 9 k-points, 7 steps) to 83 s (112 atoms, 6 k-points, 7 steps) on 16 vCPUs (AMD EPYC), summing to 3.9 min.", "r²SCAN single point, 8 runs (cell with vacuum): from 11 s (56 atoms, 9 k-points) to 40 s (112 atoms, 6 k-points) on 16 vCPUs (AMD EPYC), summing to 3.0 min.", "r²SCAN single point, 4 runs: from 11 s (28 atoms, 3×3×3 k-mesh) to 21 s (56 atoms, 4 k-points, cell with vacuum) on 4 vCPUs, summing to 66 s.", "r²SCAN single point with band energies, 3 runs (cell with vacuum): from 29 s (84 atoms, 9 k-points, bands at 8 k-points) to 1.9 min (112 atoms, 6 k-points, bands at 17 k-points) on 16 vCPUs (AMD EPYC), summing to 3.5 min.", "r²SCAN single point with band energies (28 atoms, 18 k-points, bands at 1 k-point): 10 s on 4 vCPUs (AMD EPYC).", "HSE06 single point with band energies (28 atoms, 18 k-points, bands at 1 k-point): 13 s on 16 vCPUs (AMD EPYC).", "HSE06 single point, 3 runs (cell with vacuum): from 8.1 min (56 atoms, 4 k-points) to 60 min (84 atoms, 2 k-points) on 16 vCPUs (AMD EPYC), summing to 90 min.", "Together these used 34 vCPU-hours.", "These runs were for 3 cuts of its faces together."]}}